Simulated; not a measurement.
{"subject": "Diffusion of one W adatom on Ru(0001) with In in a quarter of its top layer", "series": ["Adatoms on Ru(0001) with In in a quarter of its top layer, in which the adatom changes", "W adatoms on Ru(0001), with a solute in a quarter of its top layer, in which the solute changes"], "substrate": "The cell has In₄Ru₆₀ and one adatom, in 10.76 × 10.76 Å at 60°, and is 21.9 Å high. It was cut from the hcp crystal (a = 2.691 Å in PBEsol, and r²SCAN+rVV10's c/a of 1.577), with close-packed rows along x, and its lowest 32 atoms are held. The added element's arrangement is a chosen model, p(2×2), and wasn't compared with others, such as mixed, clustered or misfitted ones. The clean slab was relaxed in each semilocal method, also from one random shake, after which it distorted by up to 0.12 Å in RPBE (which lowers the cell by 0.02 eV). Each method keeps its own lowest structure, and the others' began from r²SCAN+rVV10's. No other reconstruction was tried, whatever the real face does.", "method": {"PBEsol": "Plane-wave PAW in the DFT code, with a cutoff of 420 eV (the middle of a smooth one), 3 × 3 k-points centred on Γ, Gaussian smearing of 0.15 eV extrapolated to zero, and a dipole correction. Sites and saddles were run without spin, unless a test of each found a lower magnetic state. Each site and saddle is converged to 0.03 eV/Å on DFT's own forces, and each saddle's DFT curvature along its path is negative or nearly zero, unless a doubt says otherwise. Forces had an SCF tolerance of 1e-6 eV an atom, which is looser than the default. Each energy had the default, and the program's search for lower electronic states. In a magnetic slab that search keeps the order of the slab's moments.", "r²SCAN+rVV10": "Converged in the same way at its own lattice constant (+0.2%), with a cutoff of 450 eV. Its points began at PBEsol's, and it had no search of its own for other sites or paths.", "RPBE": "Converged in the same way at its own lattice constant (+1.6%), with a cutoff of 420 eV. Its points began at PBEsol's, and it had no search of its own for other sites or paths.", "search": "The learned potential PET-MAD-S v1.6.0 and then PET-OMAD-S v1.0.0, corrected to this case's 32 PBEsol points, proposed the structures. From 9 unlike places it found 2 sites and traced 1 path between sites, and 1 exchange with one surface atom, of which DFT followed the lowest if it came within about 0.6 eV of the hops. Every energy here is DFT's, but which sites a saddle joins, and the stability of each point in other directions, rest on that corrected potential.", "left_out": "The energies have no zero-point or thermal part, and no spin–orbit coupling. The cell is neutral, and the surface has no defects but those named."}, "known_errors": ["No measurement on a strained, capped, alloyed or partly covered metal was compared. Against 87 measured barriers on flat faces, mostly of metals, r²SCAN+rVV10's median error is 26% (0.08 eV), more often too high than too low, which misses our mark of 20%. Between cases that share an adatom or a substrate and differ by over 0.1 eV, it has the right order in 169 of 186 pairs, with a mean error of 47% of the mean difference. The measurements have errors too, and those of different laboratories sometimes differ severalfold. On the 67 that all three have, the median errors are 25% in r²SCAN+rVV10, 26% in PBEsol and 19% in RPBE.", "Against 26 measured adsorption energies of metal atoms, nearly all on metals, r²SCAN+rVV10's median error is 26% (0.53 eV; always guessing the measured median gives 15%), and it binds too strongly in 21. That misses our mark of 10%.", "A harder search from other starts, begun on another potential, was made for 24 random cases of this sort. It changed none of 31 barriers by over 0.03 eV, and 2 more had a value in only one of the searches. Rearranged structures are only met by chance, and it met one over 0.1 eV below the usual search's lowest in 1 of those cases. In one its lowest site was 1.6 eV (20%) higher.", "In 15 random cases on flat metals, two more layers with a finer k-mesh and more vacuum changed barriers by a mean of 0.01 eV (2% of their mean size) and at most 0.03 eV, and adsorption energies by a mean of 0.04 eV (1% or less of their mean size) and at most 0.14 eV. In 1 case the larger cell gave no barrier. In one more the two cells' lowest sites were unlike structures, 2.8 eV apart.", "In 11 random cases on flat metals, a wider cell changed barriers by a mean of 0.01 eV (3% of their mean size) and at most 0.07 eV, and adsorption energies by a mean of 0.04 eV (1% of their mean size) and at most 0.11 eV. In one more the two cells' lowest sites were unlike structures, 1.1 eV apart."], "meanings": "An adsorption energy is from the clean slab and the free atom, and is negative where the atom binds. A barrier for hopping is the highest saddle on the lowest route that was found from the adatom's lowest site to a copy of it, less that site's energy. A structure counts as rearranged, and not as a site, if an atom of the slab has left its place, or if the adatom lies over 2 Å below where it would touch the slab from above (by covalent radii). In an exchange the adatom takes a surface atom's place, and that atom becomes the adatom. Its barrier also counts from the lowest site.", "doubts": ["Some of these results are doubtful; see the notes after them."], "energies_eV": {"barrier for hopping, in the easiest direction": {"PBEsol": 2.343, "r²SCAN+rVV10": 2.409, "RPBE": 2.149}, "barrier for exchange with a surface atom": {"PBEsol": 2.517, "r²SCAN+rVV10": 2.432, "RPBE": 2.201}, "adsorption energy": {"PBEsol": -7.518, "r²SCAN+rVV10": -6.548, "RPBE": -6.138}, "energy after an exchange, from the adatom's lowest site": {"PBEsol": -1.751}}, "agreement_between_methods": ["The barrier for hopping spans 0.260 eV among these 3 methods, or 11% of their mean size.", "The adsorption energy spans 1.380 eV among these 3 methods, or 20% of their mean size.", "Of the easiest hop and exchange, the easiest hop is lower in PBEsol, r²SCAN+rVV10 and RPBE.", "They agree on the sign of each energy that more than one of them gives."], "rates_per_second": {"about": "At 25, 100, 250 and 400 °C, for crossing one copy of that saddle from the site that its barrier counts from, by transition-state theory with no tunnelling or recrossing. Every method takes PBEsol's prefactors, which treat the adatom alone, on a held slab, as a quantum harmonic oscillator. The prefactors haven't been checked against measurements, and an error of 0.1 eV in a barrier changes a rate 49-fold at 25 °C and 5.6-fold at 400 °C.", "hopping, in the easiest direction": {"prefactor": "3.1e12, 3.1e12, 3.1e12, 3.1e12 (from vibrations of 3.3, 3.3 and 5.7 THz at the site, and 3.6 and 5.6 THz across the saddle)", "PBEsol": "7.8e-28, 7.1e-20, 8.3e-11, 8.9e-6", "r²SCAN+rVV10": "6.0e-29, 9.1e-21, 1.9e-11, 2.9e-6", "RPBE": "1.5e-24, 2.9e-17, 6.2e-9, 2.5e-4", "fastest_over_slowest": "2.5e4, 3.2e3, 3.2e2, 88"}, "exchange with a surface atom": {"prefactor": "3.1e12, 3.1e12, 3.1e12, 3.1e12 (assumed to be that for hopping in the easiest direction, so these rates may be tenfold off or more)", "PBEsol": "8.9e-31, 3.2e-22, 1.8e-12, 4.4e-7", "r²SCAN+rVV10": "2.4e-29, 4.4e-21, 1.2e-11, 1.9e-6", "RPBE": "2.0e-25, 5.9e-18, 1.9e-9, 1.0e-4", "fastest_over_slowest": "2.2e5, 1.9e4, 1.1e3, 2.3e2"}}, "routes_in_PBEsol": {"barrier for hopping, in the easiest direction": "Routes of this height span the whole plane. On the corrected potential one of them has 2 moves, of 3.1 and 3.1 Å, and advances by (-2.7, 4.7) Å.", "barrier for exchange with a surface atom": "On the corrected potential the In atom that is pushed out ends 5.2 Å from where the adatom was."}, "sites_and_saddles_in_PBEsol": {"lowest site": {"place": "an hcp hollow (above an atom of the second layer)", "nearest_neighbours_A": "3 Ru at 2.33", "height_over_the_clean_slab's_outermost_atom_A": 1.01, "most_displaced_atom_of_the_slab": "Ru, by 0.18 Å", "adatom's_Bader_charge_e": 0.41, "adatom's_Hirshfeld_moment_muB": 0.0, "change_in_the_work_function_eV": -0.51, "atoms_around_the_adatom_A": "W 0.00 0.00 0.00; Ru -1.48 -0.85 -1.59; Ru 0.00 1.71 -1.59; Ru 1.48 -0.85 -1.59; In 2.72 1.57 -0.96; In 0.00 -3.14 -0.96; In -2.72 1.57 -0.96; Ru 0.00 0.00 -3.72"}, "saddle of the hop": {"energy_over_the_lowest_site_eV": 2.343, "place": "0.6 Å from a bridge", "nearest_neighbours_A": "1 Ru at 2.19, 1 Ru at 2.55", "height_over_the_clean_slab's_outermost_atom_A": 1.07, "most_displaced_atom_of_the_slab": "In, by 0.51 Å", "adatom's_Bader_charge_e": 0.37, "adatom's_Hirshfeld_moment_muB": 0.0, "change_in_the_work_function_eV": -0.44, "adatom's_rough_share_of_the_motion_along_the_path": 0.76, "atoms_around_the_adatom_A": "W 0.00 0.00 0.00; Ru -0.55 0.93 -1.91; Ru 2.04 0.47 -1.45; In 1.16 -2.13 -1.03; Ru -1.53 -1.58 -1.57; In -1.74 2.96 -0.65; Ru 0.97 3.07 -1.72; Ru -3.20 0.72 -1.66; Ru -0.40 -0.92 -3.79"}, "saddle of the exchange": {"energy_over_the_lowest_site_eV": 2.517, "nearest_neighbours_A": "2 Ru at 2.25", "height_over_the_clean_slab's_outermost_atom_A": 0.79, "most_displaced_atom_of_the_slab": "In, by 1.80 Å, with its neighbours 2 Ru at 2.66, 1 W at 2.73 Å", "adatom's_Bader_charge_e": 0.47, "adatom's_Hirshfeld_moment_muB": 0.0, "change_in_the_work_function_eV": -0.38, "adatom's_rough_share_of_the_motion_along_the_path": 0.68, "atoms_around_the_adatom_A": "W 0.00 0.00 0.00; Ru 1.49 0.92 -1.41; Ru -1.50 0.92 -1.41; In 0.00 -2.68 0.54; Ru 2.46 -1.55 -1.35; Ru -2.47 -1.55 -1.35; Ru 0.00 3.19 -1.40; Ru 1.32 -0.72 -3.50; Ru -1.33 -0.72 -3.50; Ru 0.00 1.63 -3.51"}, "end of the exchange": {"energy_over_the_lowest_site_eV": -1.751, "nearest_neighbours_A": "1 Ru at 2.58, 2 Ru at 2.59, 4 Ru at 2.65, 2 Ru at 2.69", "height_over_the_clean_slab's_outermost_atom_A": -0.62, "most_displaced_atom_of_the_slab": "In, by 3.30 Å, with its neighbours 2 Ru at 2.70, 1 Ru at 2.87 Å", "place": "in the place of the atom that it pushed out", "adatom's_Bader_charge_e": 0.75, "adatom's_Hirshfeld_moment_muB": 0.0, "change_in_the_work_function_eV": -0.17, "atoms_around_the_adatom_A": "W 0.00 0.00 0.00; Ru 1.33 0.77 -2.08; Ru -0.01 -1.54 -2.09; Ru -1.33 0.76 -2.09; Ru 1.30 2.31 -0.02; Ru 2.65 -0.03 -0.02; Ru 1.34 -2.29 -0.01; Ru -1.31 2.31 -0.01; Ru -2.69 0.06 -0.01; Ru -1.30 -2.36 -0.01; In -2.50 -1.45 2.22; Ru 2.69 -1.56 -2.07; Ru -0.01 3.11 -2.07; Ru -2.70 -1.56 -2.06"}, "other site 1": {"energy_over_the_lowest_site_eV": 0.376, "place": "an fcc hollow (above no atom of the second layer)", "nearest_neighbours_A": "1 Ru at 2.32, 2 Ru at 2.33", "height_over_the_clean_slab's_outermost_atom_A": 1.06, "most_displaced_atom_of_the_slab": "Ru, by 0.26 Å", "adatom's_Bader_charge_e": 0.42, "adatom's_Hirshfeld_moment_muB": 0.0, "change_in_the_work_function_eV": -0.45, "atoms_around_the_adatom_A": "W 0.00 0.00 0.00; Ru 0.00 -1.74 -1.54; Ru -1.51 0.87 -1.54; Ru 1.51 0.87 -1.54; In 0.00 3.13 -1.01; In -2.72 -1.57 -1.01; In 2.72 -1.57 -1.01; Ru 0.00 1.55 -3.78; Ru -1.34 -0.78 -3.78; Ru 1.34 -0.78 -3.78"}}, "clean_surface": {"work_function_eV": {"PBEsol": 4.7, "r²SCAN+rVV10": 4.74, "RPBE": 4.4}, "largest_Hirshfeld_moment_of_an_atom_muB": {"PBEsol": 0.0, "r²SCAN+rVV10": 0.62, "RPBE": 0.0}}, "free_atom": {"moment_muB": {"PBEsol": 6.0, "r²SCAN+rVV10": 6.0, "RPBE": 6.0}, "note": "Each is that method's lowest state, while the real atom has 4 unpaired electrons (by ASE's table)."}, "notes_on_the_results": {"doubts": ["The clean slab is magnetic in r²SCAN+rVV10 (up to 0.62 μB on an atom), but not in PBEsol and RPBE. That magnetism may be an error of the functional, which its values then carry."]}, "run_times": ["r²SCAN+rVV10 relaxation of a bulk metal in the DFT code (2 atoms): 12 s on 8 vCPUs (AMD EPYC).", "r²SCAN+rVV10 relaxation of a clean slab (64 atoms): 971 s on 16 vCPUs (AMD EPYC).", "PBEsol relaxation of a bulk metal in the DFT code (2 atoms): 8 s on 8 vCPUs (AMD EPYC).", "PBEsol relaxation of a clean slab, 2 runs (64 atoms): 38 to 238 s each on 16 vCPUs (AMD EPYC).", "search for sites and paths on the learned potential PET-MAD-S v1.6.0 (65 atoms): 425 s on 8 vCPUs (AMD EPYC).", "PBEsol single points that steer the search in the DFT code, 7 runs (65 atoms): 101 to 341 s each on 16 vCPUs (AMD EPYC, AMD EPYC 9755, Intel Xeon, Intel Xeon 6975P-C).", "search for sites and paths on the learned potential PET-OMAD-S v1.0.0, corrected to the DFT points so far, 3 runs (65 atoms): 168 to 230 s each on 8 vCPUs (AMD EPYC, Intel Xeon).", "PBEsol points that settle a minimum, and its search for lower states, in the DFT code, 3 runs (65 atoms): 287 to 1,338 s each on 16 vCPUs (Intel Xeon).", "PBEsol points that settle a saddle, and its search for lower states, in the DFT code, 2 runs (65 atoms): 432 to 939 s each on 16 vCPUs (Intel Xeon, Intel Xeon 6975P-C).", "PBEsol single point of a clean slab, with the search for lower states, in the DFT code (64 atoms): 181 s on 16 vCPUs (AMD EPYC).", "PBEsol states of a free atom in the DFT code (1 atoms): 13 s on 8 vCPUs (AMD EPYC).", "PBEsol single points for the adatom's vibrations in the DFT code, 2 runs (65 atoms): 125 to 156 s each on 16 vCPUs (AMD EPYC).", "r²SCAN+rVV10 single point of a clean slab, with the search for lower states, in the DFT code (64 atoms): 261 s on 16 vCPUs (AMD EPYC).", "r²SCAN+rVV10 states of a free atom in the DFT code (1 atoms): 31 s on 8 vCPUs (AMD EPYC).", "r²SCAN+rVV10 points that settle a minimum, and its search for lower states, in the DFT code (65 atoms): 787 s on 16 vCPUs (Intel Xeon 6975P-C).", "r²SCAN+rVV10 points that settle a saddle, and its search for lower states, in the DFT code, 2 runs (65 atoms): 1,486 to 7,134 s each on 16 vCPUs (Intel Xeon, Intel Xeon 6975P-C).", "RPBE relaxation of a bulk metal in the DFT code (2 atoms): 8 s on 8 vCPUs (AMD EPYC).", "RPBE relaxation of a clean slab, 2 runs (64 atoms): 54 to 246 s each on 16 vCPUs (AMD EPYC).", "RPBE single point of a clean slab, with the search for lower states, in the DFT code (64 atoms): 253 s on 16 vCPUs (AMD EPYC).", "RPBE states of a free atom in the DFT code (1 atoms): 13 s on 8 vCPUs (AMD EPYC).", "RPBE points that settle a minimum, and its search for lower states, in the DFT code (65 atoms): 536 s on 16 vCPUs (Intel Xeon).", "RPBE points that settle a saddle, and its search for lower states, in the DFT code, 2 runs (65 atoms): 473 to 2,036 s each on 16 vCPUs (Intel Xeon)."]}